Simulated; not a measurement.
{"series": "A molecule breaks one of a surface atom's bonds (the etchant: F₂; the proton's relay: none; the surface: Si(100)-(2×1), with one F on each dimer atom; the site: 1; the bond: to *SiF (a dimer bond); the atom's end groups: F; the atom's bonds to the solid: 3)", "what_changes": "the dopant", "about": "These values are gathered from the members' own records, and the series may have further members that aren't given here. A pair of members is compared in the methods that have both. The methods disagree on it if two put it in opposite orders, each by more than any stated margin, and it's otherwise too close to tell if one is within that margin. Signs are counted likewise. A percentage is null where the mean size is within the margin. Agreement between methods doesn't show that they're right.", "quantities": [{"quantity": "the reaction energy, in eV", "methods_and_checks": ["Plane-wave PAW DFT on slabs in VASP 6.6.1, with no zero-point terms. A learned potential proposed the structures, r²SCAN+rVV10 converged them, and any other method is a single point on those. Where 17 saddles from the same search were set against experiments, mostly for small molecules on silicon and metals, r²SCAN+rVV10's energy from the gas was off by 0.38 eV on average (70% of their mean size), and too low in 16. Against seven measured activation energies of eliminations from silanes, halodisilanes and germanes in the gas, r²SCAN+rVV10 with zero-point terms was off by 0.18 eV on average (8%), and missed our mark on the changes between like reactions (0.28 eV off, or about 100% of their mean size). On those molecules ωB97M-V (7%) and CCSD(T) (5%) met our marks. The highest step of one atom's removal didn't predict the measured activation energies of eight whole etches of Si and SiO₂, and missed our mark. Three of those, all by halogens or their atoms, had a stage for which no path to a stable product was found, and the other five were off by 0.8 eV on average (about 80%). These checks, and any counts of repeated searches, are from calculations in our DFT code, another code. The quickest 26 of 28 steps that were searched afresh in both codes had the same sort of outcome, though in one a search found only a part of the path. Their r²SCAN+rVV10 barriers and other energies differed by a mean 0.018 eV (under 2%), and by at most 0.05 eV but for two reaction energies (0.13 and 0.28 eV), whose searches probably found different products. The other 2 weren't compared. RPBE has no dispersion term, so can put a state that dispersion binds, as it does a large adsorbed molecule, far too high. The methods' agreement is therefore also counted without it. One dopant atom in so small a slab is very heavy doping (about 2% of its Si atoms), with no depletion layer. Where its carrier leaves the band for the reacting site, the k-mesh is coarse: in our DFT code a finer one lowered two such barriers on B-doped Si by 0.09 eV (6%). "], "members": [{"member": "As", "note": "Its own record lists a doubt.", "r²SCAN+rVV10": -8.42, "HSE06-D3(BJ)": -8.09, "rev-vdW-DF2": -7.86, "RPBE": -7.14}, {"member": "P", "note": "Its own record lists a doubt.", "r²SCAN+rVV10": -8.4, "HSE06-D3(BJ)": -8.07, "rev-vdW-DF2": -7.85, "RPBE": -7.12}], "agreement": {"margin": 0.03, "all methods but RPBE": {"on_each_member's_sign": {"agree": 2, "disagree": 0}, "on_each_pair's_order": {"agree": 0, "disagree": 0, "too_close_to_tell": 1}}, "all methods": {"on_each_member's_sign": {"agree": 2, "disagree": 0}, "on_each_pair's_order": {"agree": 0, "disagree": 0, "too_close_to_tell": 1}}, "HSE06-D3(BJ) against r²SCAN+rVV10": {"on_each_member's_sign": {"agree": 2, "disagree": 0}, "on_each_pair's_order": {"agree": 0, "disagree": 0, "too_close_to_tell": 1}, "mean_difference": 0.33, "mean_absolute_difference_as_percent_of_the_mean_size": 3.9, "mean_absolute_difference_in_changes_between_members_as_percent_of_their_mean_size": null}, "rev-vdW-DF2 against r²SCAN+rVV10": {"on_each_member's_sign": {"agree": 2, "disagree": 0}, "on_each_pair's_order": {"agree": 0, "disagree": 0, "too_close_to_tell": 1}, "mean_difference": 0.555, "mean_absolute_difference_as_percent_of_the_mean_size": 6.6, "mean_absolute_difference_in_changes_between_members_as_percent_of_their_mean_size": null}, "RPBE against r²SCAN+rVV10": {"on_each_member's_sign": {"agree": 2, "disagree": 0}, "on_each_pair's_order": {"agree": 0, "disagree": 0, "too_close_to_tell": 1}, "mean_difference": 1.28, "mean_absolute_difference_as_percent_of_the_mean_size": 15.2, "mean_absolute_difference_in_changes_between_members_as_percent_of_their_mean_size": null}}}]}